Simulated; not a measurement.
{"formula": "BaAu5Ge2", "space_group": "Immm", "property": "orbital make-up of the electronic states", "method": {"name": "r²SCAN, with Löwdin's projections of the states", "program": "our DFT code", "known_error": "In our tests on 61 crystals, our DFT code and VASP agreed within 0.05 eV on a centre and 1 point on a share nine times in ten, but another choice of orbitals often changes a share by 10 to 60% of itself, and typically moves a centre by 0.1 eV, or by 0.3 for an early metal's d and 0.7 for a metal's p."}, "notes": ["Our DFT code projects the states on free atoms' orbitals, made orthogonal by Löwdin's method, and our own script averages over energy, so counts and shares are approximate.", "A shell's centre is the mean energy of the middle 80% of its filled states, over all its element's atoms, and its marks are the means around their 10% and 90% points. Its count includes its share of the bonds, so a formally empty shell has one too.", "Energies are from the Fermi level, and states are counted down to −12 eV, or −17 for Ba 5p, Ge 4s and Ge 4p. A shell may have gaps between its marks, so its centre is a mean and needn't be a level. Weight in a distant band can pull a mark far out, and the centre too.", "Densities of states are of both spins, and are converged to about 5%, except beside narrow peaks and in dips. Those at the Fermi level are averaged over about 0.1 eV, so beside a steep edge they take in its tail.", "The rest of the states lies in shells that aren't named, such as most elements' outer s, or in no orbital, as between the atoms. Most metals' empty p shells aren't projected on, so their neighbours' counts and shares take in part of that weight.", "The empty d shell of Ba is projected on for the shares, and not for the counts.", "The d shell of Ba is wide enough to take in part of the neighbours' states, so its weight at the Fermi level can be too high.", "These states are calculated without spin–orbit coupling, which would split Au 5d and Ba 5p."], "caution": "The crystal's structure or ground state is in some doubt; see the notes after the results.", "structure": {"cell": {"a": 4.631, "b": 7.235, "c": 10.234}, "sites": [["Ba", "2a", 0, 0, 0], ["Au", "2d", 0.5, 0, 0.5], ["Au", "8l", 0, 0.1918, 0.357], ["Ge", "4j", 0.5, 0, 0.2543]], "relaxed_in": "r²SCAN", "starting_structure": "a calculated one from the Alexandria database"}, "values": {"filled_shells": {"Ba 5p": {"electrons_per_atom": 6.0, "centre_eV": -13.56, "lower_mark_eV": -13.7, "upper_mark_eV": -12.9}, "Au 5d": {"electrons_per_atom": 9.7, "centre_eV": -4.5, "lower_mark_eV": -6.0, "upper_mark_eV": -2.9}, "Ge 4s": {"electrons_per_atom": 1.7, "centre_eV": -8.75, "lower_mark_eV": -10.5, "upper_mark_eV": -2.3}, "Ge 4p": {"electrons_per_atom": 3.2, "centre_eV": -3.48, "lower_mark_eV": -6.6, "upper_mark_eV": -0.6}}, "states_at_the_fermi_level_per_eV_per_atom": 0.3, "mean_states_per_eV_per_atom_in_ranges_from_the_fermi_level": {"−1.5 to 0 eV": 0.41, "−0.3 to 0 eV": 0.34, "0 to 0.3 eV": 0.28, "0 to 1.5 eV": 0.29}, "shares_at_the_fermi_level_percent": {"Ge 4p": 36, "Au 5d": 17, "Ba 5d": 16, "Ge 4s": 6, "the rest": 25}, "states_at_the_fermi_level_per_eV_per_atom_of_its_element": {"Ba 5d": 0.39, "Au 5d": 0.084, "Ge 4s": 0.067, "Ge 4p": 0.43}}, "ground_state": {"method": "r²SCAN", "program": "our DFT code", "energy_above_hull_meV_per_atom": 48, "magnetic_order": "none"}, "notes_on_the_results": {"notes": ["Within 1.5 eV of the Fermi level the density of states, per eV and atom and averaged over about 0.1 eV, is highest (0.53) at the lower end of that range. Within 1.5 eV of the Fermi level it is lowest (0.25) at +1.40 eV.", "The remaining notes are on the crystal's structure and ground state.", "The crystal lies 48 meV per atom above another structure of this formula, one from the Materials Project in space group Pnma."]}, "run_times": {"this_property": ["Our DFT code, r²SCAN single point with density of states, 2 runs (8 atoms, 9×9×9 k-mesh, 17×17×17 k-mesh for the density of states): 52 to 90 s each on 16 vCPUs (Intel Xeon).", "Of these, the runs added for the analysis of the shells (methods run: r²SCAN) used 14 vCPU-minutes.", "Of these, the runs added for the analysis of the Fermi level (methods run: r²SCAN) used 24 vCPU-minutes.", "A calculation may also rest on runs that weren't added for it."]}}